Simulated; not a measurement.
{"formula": "Ba3SrMg2Si4O14", "space_group": "Cm", "property": "infrared spectrum", "method": {"name": "r²SCAN, from the harmonic vibrations at Γ and the Born charges", "program": "dft", "known_error": "In our tests of r²SCAN on 200 measured infrared and Raman lines of 41 crystals, half of the frequencies were within 1.6% and nine in ten within 7%, soft ones worst, but no intensity was compared with a measurement."}, "notes": ["By symmetry, the optical modes are 38A′ + 31A″, seen in both Raman and infrared spectra.", "Only a few kinds of bond are examined in naming a mode's motion, so it may also stretch others.", "The lines are at their harmonic, transverse frequencies. Stability away from Γ wasn't calculated. Intensities are areas, averaged over directions and for a mole of the formula as it's written. A relative one has the largest as 100. Brackets give the direction of the field that is absorbed. Only the main shares of the kinetic energy are given.", "The remaining notes are on the crystal's structure and ground state.", "The gap in r²SCAN is typically 20 to 30% too narrow, by our tests."], "values": {"infrared_active_lines": 69, "strongest_line_cm-1": 974, "its_intensity_km_per_mol": 2561, "total_intensity_km_per_mol": 14233, "highest_polar_longitudinal_frequency_cm-1": 1059, "lines": [{"frequency_cm-1": 67, "symmetry": "A″ (∥ b)", "relative_intensity": 0, "raman_active": true, "kinetic_energy": "Ba 77%, Sr 18%"}, {"frequency_cm-1": 82, "symmetry": "A′ (⊥ b)", "relative_intensity": 0, "raman_active": true, "kinetic_energy": "Ba 47%, O 23%, Sr 22%"}, {"frequency_cm-1": 84, "symmetry": "A″ (∥ b)", "relative_intensity": 0, "raman_active": true, "kinetic_energy": "Ba 82%"}, {"frequency_cm-1": 96, "symmetry": "A′ (⊥ b)", "relative_intensity": 0, "raman_active": true, "kinetic_energy": "Ba 79%"}, {"frequency_cm-1": 103, "symmetry": "A″ (∥ b)", "relative_intensity": 0, "raman_active": true, "kinetic_energy": "Ba 70%, Sr 18%"}, {"frequency_cm-1": 110, "symmetry": "A″ (∥ b)", "relative_intensity": 0, "raman_active": true, "kinetic_energy": "Ba 50%, Sr 24%, O 19%"}, {"frequency_cm-1": 114, "symmetry": "A′ (⊥ b)", "relative_intensity": 1, "raman_active": true, "kinetic_energy": "Ba 69%, Sr 18%"}, {"frequency_cm-1": 121, "symmetry": "A″ (∥ b)", "relative_intensity": 8, "raman_active": true, "kinetic_energy": "O 46%, Ba 16%"}, {"frequency_cm-1": 123, "symmetry": "A′ (⊥ b)", "relative_intensity": 0, "raman_active": true, "kinetic_energy": "Ba 75%"}, {"frequency_cm-1": 137, "symmetry": "A′ (⊥ b)", "relative_intensity": 10, "raman_active": true, "kinetic_energy": "O 44%, Ba 31%"}, {"frequency_cm-1": 148, "symmetry": "A″ (∥ b)", "relative_intensity": 0, "raman_active": true, "kinetic_energy": "O 70%"}, {"frequency_cm-1": 154, "symmetry": "A′ (⊥ b)", "relative_intensity": 8, "raman_active": true, "kinetic_energy": "Sr 42%, Ba 31%, O 20%"}, {"frequency_cm-1": 157, "symmetry": "A″ (∥ b)", "relative_intensity": 0, "raman_active": true, "kinetic_energy": "O 47%, Ba 25%, Si 18%"}, {"frequency_cm-1": 161, "symmetry": "A′ (⊥ b)", "relative_intensity": 1, "raman_active": true, "kinetic_energy": "O 41%, Ba 20%, Sr 15%"}, {"frequency_cm-1": 163, "symmetry": "A″ (∥ b)", "relative_intensity": 0, "raman_active": true, "kinetic_energy": "O 70%, Si 17%", "motion": "turns Si₂O₇ groups"}, {"frequency_cm-1": 183, "symmetry": "A′ (⊥ b)", "relative_intensity": 12, "raman_active": true, "kinetic_energy": "O 41%, Ba 32%"}, {"frequency_cm-1": 192, "symmetry": "A′ (⊥ b)", "relative_intensity": 2, "raman_active": true, "kinetic_energy": "O 67%, Si 26%", "motion": "shifts Si₂O₇ groups"}, {"frequency_cm-1": 192, "symmetry": "A″ (∥ b)", "relative_intensity": 14, "raman_active": true, "kinetic_energy": "O 64%, Si 19%"}, {"frequency_cm-1": 194, "symmetry": "A″ (∥ b)", "relative_intensity": 0, "raman_active": true, "kinetic_energy": "O 69%, Mg 19%"}, {"frequency_cm-1": 199, "symmetry": "A′ (⊥ b)", "relative_intensity": 0, "raman_active": true, "kinetic_energy": "O 66%, Si 29%", "motion": "shifts Si₂O₇ groups"}, {"frequency_cm-1": 200, "symmetry": "A′ (⊥ b)", "relative_intensity": 12, "raman_active": true, "kinetic_energy": "O 51%, Sr 30%"}, {"frequency_cm-1": 204, "symmetry": "A″ (∥ b)", "relative_intensity": 0, "raman_active": true, "kinetic_energy": "O 50%, Mg 40%"}, {"frequency_cm-1": 220, "symmetry": "A″ (∥ b)", "relative_intensity": 1, "raman_active": true, "kinetic_energy": "O 76%"}, {"frequency_cm-1": 225, "symmetry": "A′ (⊥ b)", "relative_intensity": 2, "raman_active": true, "kinetic_energy": "O 76%"}, {"frequency_cm-1": 234, "symmetry": "A′ (⊥ b)", "relative_intensity": 0, "raman_active": true, "kinetic_energy": "O 83%", "motion": "bends Si₂O₇ groups"}, {"frequency_cm-1": 248, "symmetry": "A″ (∥ b)", "relative_intensity": 0, "raman_active": true, "kinetic_energy": "O 99%", "motion": "bends Si₂O₇ groups"}, {"frequency_cm-1": 253, "symmetry": "A′ (⊥ b)", "relative_intensity": 5, "raman_active": true, "kinetic_energy": "O 75%", "motion": "bends Si₂O₇ groups"}, {"frequency_cm-1": 284, "symmetry": "A″ (∥ b)", "relative_intensity": 0, "raman_active": true, "kinetic_energy": "O 95%", "motion": "bends Si₂O₇ groups"}, {"frequency_cm-1": 290, "symmetry": "A′ (⊥ b)", "relative_intensity": 4, "raman_active": true, "kinetic_energy": "Mg 48%, O 37%"}, {"frequency_cm-1": 300, "symmetry": "A′ (⊥ b)", "relative_intensity": 0, "raman_active": true, "kinetic_energy": "O 93%", "motion": "bends Si₂O₇ groups"}, {"frequency_cm-1": 314, "symmetry": "A″ (∥ b)", "relative_intensity": 0, "raman_active": true, "kinetic_energy": "O 89%", "motion": "bends Si₂O₇ groups"}, {"frequency_cm-1": 320, "symmetry": "A′ (⊥ b)", "relative_intensity": 0, "raman_active": true, "kinetic_energy": "O 89%", "motion": "bends Si₂O₇ groups"}, {"frequency_cm-1": 342, "symmetry": "A″ (∥ b)", "relative_intensity": 1, "raman_active": true, "kinetic_energy": "O 53%, Mg 39%", "motion": "bends Si₂O₇ groups"}, {"frequency_cm-1": 347, "symmetry": "A′ (⊥ b)", "relative_intensity": 3, "raman_active": true, "kinetic_energy": "O 49%, Mg 41%"}, {"frequency_cm-1": 360, "symmetry": "A′ (⊥ b)", "relative_intensity": 0, "raman_active": true, "kinetic_energy": "O 81%, Si 16%", "motion": "bends Si₂O₇ groups"}, {"frequency_cm-1": 376, "symmetry": "A′ (⊥ b)", "relative_intensity": 13, "raman_active": true, "kinetic_energy": "O 59%, Mg 38%"}, {"frequency_cm-1": 379, "symmetry": "A″ (∥ b)", "relative_intensity": 17, "raman_active": true, "kinetic_energy": "O 57%, Mg 40%"}, {"frequency_cm-1": 419, "symmetry": "A″ (∥ b)", "relative_intensity": 0, "raman_active": true, "kinetic_energy": "O 68%, Si 31%", "motion": "bends Si₂O₇ groups"}, {"frequency_cm-1": 442, "symmetry": "A″ (∥ b)", "relative_intensity": 3, "raman_active": true, "kinetic_energy": "O 74%, Si 23%", "motion": "bends Si₂O₇ groups"}, {"frequency_cm-1": 447, "symmetry": "A″ (∥ b)", "relative_intensity": 29, "raman_active": true, "kinetic_energy": "O 76%", "motion": "bends Si₂O₇ groups"}, {"frequency_cm-1": 447, "symmetry": "A′ (⊥ b)", "relative_intensity": 34, "raman_active": true, "kinetic_energy": "O 79%", "motion": "bends Si₂O₇ groups"}, {"frequency_cm-1": 457, "symmetry": "A″ (∥ b)", "relative_intensity": 2, "raman_active": true, "kinetic_energy": "O 90%", "motion": "bends Si₂O₇ groups"}, {"frequency_cm-1": 459, "symmetry": "A′ (⊥ b)", "relative_intensity": 5, "raman_active": true, "kinetic_energy": "O 95%", "motion": "bends Si₂O₇ groups"}, {"frequency_cm-1": 462, "symmetry": "A″ (∥ b)", "relative_intensity": 1, "raman_active": true, "kinetic_energy": "O 54%, Mg 33%", "motion": "bends Si₂O₇ groups"}, {"frequency_cm-1": 471, "symmetry": "A′ (⊥ b)", "relative_intensity": 6, "raman_active": true, "kinetic_energy": "O 85%", "motion": "bends Si₂O₇ groups"}, {"frequency_cm-1": 485, "symmetry": "A″ (∥ b)", "relative_intensity": 3, "raman_active": true, "kinetic_energy": "O 56%, Si 27%, Mg 17%", "motion": "bends Si₂O₇ groups"}, {"frequency_cm-1": 489, "symmetry": "A′ (⊥ b)", "relative_intensity": 2, "raman_active": true, "kinetic_energy": "O 64%, Si 22%", "motion": "bends Si₂O₇ groups"}, {"frequency_cm-1": 543, "symmetry": "A″ (∥ b)", "relative_intensity": 2, "raman_active": true, "kinetic_energy": "O 62%, Mg 20%, Si 18%", "motion": "bends Si₂O₇ groups"}, {"frequency_cm-1": 548, "symmetry": "A′ (⊥ b)", "relative_intensity": 1, "raman_active": true, "kinetic_energy": "O 63%, Mg 19%, Si 18%", "motion": "bends Si₂O₇ groups"}, {"frequency_cm-1": 570, "symmetry": "A′ (⊥ b)", "relative_intensity": 0, "raman_active": true, "kinetic_energy": "O 69%, Si 28%", "motion": "bends Si₂O₇ groups"}, {"frequency_cm-1": 574, "symmetry": "A″ (∥ b)", "relative_intensity": 1, "raman_active": true, "kinetic_energy": "O 65%, Mg 21%", "motion": "bends Si₂O₇ groups"}, {"frequency_cm-1": 577, "symmetry": "A′ (⊥ b)", "relative_intensity": 3, "raman_active": true, "kinetic_energy": "O 64%, Mg 18%, Si 17%", "motion": "bends Si₂O₇ groups"}, {"frequency_cm-1": 584, "symmetry": "A′ (⊥ b)", "relative_intensity": 28, "raman_active": true, "kinetic_energy": "O 74%, Si 16%", "motion": "bends Si₂O₇ groups"}, {"frequency_cm-1": 632, "symmetry": "A′ (⊥ b)", "relative_intensity": 0, "raman_active": true, "kinetic_energy": "Si 53%, O 46%", "motion": "stretches Si–O symmetrically"}, {"frequency_cm-1": 655, "symmetry": "A′ (⊥ b)", "relative_intensity": 2, "raman_active": true, "kinetic_energy": "Si 52%, O 47%", "motion": "stretches Si–O symmetrically"}, {"frequency_cm-1": 826, "symmetry": "A′ (⊥ b)", "relative_intensity": 26, "raman_active": true, "kinetic_energy": "O 86%", "motion": "stretches Si–O"}, {"frequency_cm-1": 829, "symmetry": "A″ (∥ b)", "relative_intensity": 26, "raman_active": true, "kinetic_energy": "O 86%", "motion": "stretches Si–O"}, {"frequency_cm-1": 890, "symmetry": "A′ (⊥ b)", "relative_intensity": 0, "raman_active": true, "kinetic_energy": "O 79%, Si 21%", "motion": "stretches Si–O symmetrically"}, {"frequency_cm-1": 894, "symmetry": "A′ (⊥ b)", "relative_intensity": 4, "raman_active": true, "kinetic_energy": "O 77%, Si 22%", "motion": "stretches Si–O symmetrically"}, {"frequency_cm-1": 900, "symmetry": "A″ (∥ b)", "relative_intensity": 9, "raman_active": true, "kinetic_energy": "O 58%, Si 42%", "motion": "stretches Si–O antisymmetrically"}, {"frequency_cm-1": 907, "symmetry": "A″ (∥ b)", "relative_intensity": 42, "raman_active": true, "kinetic_energy": "O 56%, Si 44%", "motion": "stretches Si–O antisymmetrically"}, {"frequency_cm-1": 912, "symmetry": "A′ (⊥ b)", "relative_intensity": 50, "raman_active": true, "kinetic_energy": "O 56%, Si 44%", "motion": "stretches Si–O antisymmetrically"}, {"frequency_cm-1": 955, "symmetry": "A″ (∥ b)", "relative_intensity": 10, "raman_active": true, "kinetic_energy": "O 61%, Si 39%", "motion": "stretches Si–O antisymmetrically"}, {"frequency_cm-1": 963, "symmetry": "A′ (⊥ b)", "relative_intensity": 8, "raman_active": true, "kinetic_energy": "O 61%, Si 39%", "motion": "stretches Si–O antisymmetrically"}, {"frequency_cm-1": 966, "symmetry": "A″ (∥ b)", "relative_intensity": 0, "raman_active": true, "kinetic_energy": "O 58%, Si 42%", "motion": "stretches Si–O antisymmetrically"}, {"frequency_cm-1": 974, "symmetry": "A′ (⊥ b)", "relative_intensity": 100, "raman_active": true, "kinetic_energy": "O 53%, Si 47%", "motion": "stretches Si–O antisymmetrically"}, {"frequency_cm-1": 978, "symmetry": "A′ (⊥ b)", "relative_intensity": 18, "raman_active": true, "kinetic_energy": "O 54%, Si 46%", "motion": "stretches Si–O antisymmetrically"}, {"frequency_cm-1": 987, "symmetry": "A″ (∥ b)", "relative_intensity": 9, "raman_active": true, "kinetic_energy": "O 79%, Si 21%", "motion": "stretches Si–O antisymmetrically"}, {"frequency_cm-1": 988, "symmetry": "A′ (⊥ b)", "relative_intensity": 10, "raman_active": true, "kinetic_energy": "O 79%, Si 20%", "motion": "stretches Si–O antisymmetrically"}]}, "structure": {"cell": {"a": 11.496, "b": 11.617, "c": 5.345, "beta": 90.53}, "sites": [["Ba", "2a", 0, 0, 0], ["Ba", "4b", 0.1613, 0.3345, 0.9776], ["Sr", "2a", 0.3289, 0, 0.9949], ["Mg", "4b", 0.413, 0.2492, 0.4835], ["Si", "2a", 0.5185, 0, 0.4359], ["Si", "2a", 0.7974, 0, 0.4444], ["Si", "4b", 0.1694, 0.1354, 0.5338], ["O", "2a", 0.1695, 0, 0.6394], ["O", "2a", 0.5114, 0, 0.7358], ["O", "2a", 0.6583, 0, 0.3515], ["O", "2a", 0.8015, 0, 0.7447], ["O", "4b", 0.0522, 0.191, 0.6547], ["O", "4b", 0.173, 0.1354, 0.2332], ["O", "4b", 0.2819, 0.191, 0.6767], ["O", "4b", 0.3521, 0.3863, 0.3103], ["O", "4b", 0.4649, 0.1132, 0.2949]], "relaxed_in": "r²SCAN", "starting_structure": "a calculated one from the Materials Project"}, "ground_state": {"method": "r²SCAN", "program": "dft", "energy_above_hull_meV_per_atom": 1, "magnetic_order": "none"}, "notes_on_the_results": {"notes": ["The Born charges, as means over directions and each element's atoms, are 2.60 for Ba, 2.44 for Sr, 1.99 for Mg, 2.90 for Si and −1.85 for O. A line's dipole needn't follow from the mean Born charges, since their principal values run from −2.91 to −1.28 for O."]}, "run_times": {"this_property": ["r²SCAN DFPT Γ-point phonons, permittivity and Born charges with their ground state (24 atoms, 24 k-points, further k-points of its own for the field's response): 73 s on 16 vCPUs (AMD EPYC)."]}}